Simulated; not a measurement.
{"formula": "TiRhGa", "space_group": "P6_3/mmc", "property": "magnetic ordering temperature, exchange couplings and magnons", "method": {"name": "r²SCAN linear response, with a classical Monte Carlo", "program": "The DFT code and UppASD 6.0.2"}, "notes": ["The spins are turned slightly, with all the electrons free to relax, and the energy is mapped on E = −Σ J e·e over pairs of unit vectors, so a positive J favours parallel spins.", "The model leaves out anisotropy, which can hold a collinear order against a small gain.", "The Curie–Weiss temperature is much rougher than an ordering temperature, and can have the wrong sign where couplings compete.", "A coupling's neighbours are the number of such pairs that an atom of its first site has, on average."], "caution": "Some of these results are doubtful; see the notes after them.", "structure": {"cell": {"a": 4.371, "c": 5.271}, "sites": [["Ti", "2a", 0, 0, 0], ["Rh", "2c", "1/3", "2/3", 0.25], ["Ga", "2d", "1/3", "2/3", 0.75]], "relaxed_in": "r²SCAN", "starting_structure": "a calculated one from the Open Quantum Materials Database"}, "values": {"neel_temperature_K": null, "mean_field_temperature_K": null, "curie_weiss_temperature_K": 54, "model_keeps_the_order": false, "magnon_bandwidth_meV": null, "mean_spins_with_what_they_induce_μB": {"Ti": 0.38}, "chief_couplings": [{"pair": "Ti–Ti", "distance_Å": 2.64, "neighbours": 1, "spins": "parallel", "J_meV": 23.4}, {"pair": "Ti–Ti", "distance_Å": 2.64, "neighbours": 1, "spins": "opposed", "J_meV": 4.8}, {"pair": "Ti–Ti", "distance_Å": 4.37, "neighbours": 6, "spins": "67% opposed", "J_meV": -0.25}, {"pair": "Ti–Ti", "distance_Å": 5.1, "neighbours": 2, "spins": "opposed", "J_meV": -0.15}, {"pair": "Ti–Ti", "distance_Å": 5.1, "neighbours": 4, "spins": "parallel", "J_meV": -0.08}, {"pair": "Ti–Ti", "distance_Å": 5.1, "neighbours": 6, "spins": "67% opposed", "J_meV": 0.05}, {"pair": "Ti–Ti", "distance_Å": 5.27, "neighbours": 2, "spins": "opposed", "J_meV": -5.4}, {"pair": "Ti–Ti", "distance_Å": 6.85, "neighbours": 12, "spins": "33% opposed", "J_meV": 0.23}, {"pair": "Ti–Ti", "distance_Å": 7.91, "neighbours": 1, "spins": "opposed", "J_meV": -3.5}, {"pair": "Ti–Ti", "distance_Å": 7.91, "neighbours": 1, "spins": "parallel", "J_meV": -0.2}]}, "ground_state": {"method": "r²SCAN", "program": "dft", "energy_above_hull_meV_per_atom": 19, "magnetic_order": "antiferromagnetic"}, "notes_on_the_results": {"notes": ["The state that began with all its spins parallel has lost its moments, and lies 12 meV per spin above this order in r²SCAN, which is far more than parallel spins do in the model. So its spins don't follow the model, and none of these values can be relied on.", "In this calculation it is a metal.", "All of one atom's couplings add up to: Ti +36.5 meV. In such a sum each counts as positive where it favours this order. The model fades them out between 12 and 24 Å, and each sum is of the faded ones, though the chief couplings are given whole. Pairs that the crystal's symmetry relates have different couplings in this order, which no Heisenberg model on a rigid lattice would give. One cause may be that the order strains the cell, so that the pairs' lengths differ from those listed by up to 0.03 Å. The couplings are therefore averaged for all but the magnons, and then add up to: Ti +15.3 meV. In the model, parallel spins lie 0.61 meV per spin above this order, with the structure held.", "Cooled in UppASD, the model ends in a spiral or canted state, 4.1 meV per spin below this order. That gain is 34.9% of the cooled state's energy. In that state the Ti–Ti pairs at 2.64 Å that are opposed in this order have a mean cosine of +0.43, and the Ti–Ti pairs at 2.64 Å that are parallel in this order have a mean cosine of +0.43.", "In a classical Monte Carlo (UppASD) the cooled state orders at 19 K, against 91 K in mean field. Since that state isn't the collinear order that was calculated, neither of its temperatures is given as a value. Couplings from small turns may not hold so far from the calculated order, so they suggest only that turning some spins would lower it. Moments this small change their size as they turn, which the model leaves out, so the temperatures may be wrong by a factor of two or more.", "The response is on a k-mesh of 675 points, with a smearing of 0.1 eV.", "A metal's distant couplings converge slowly. In our test on 142 metals of up to 16 atoms, by the force theorem, a k-mesh 1.5 times as fine, with the couplings faded out by 36 Å, changed the mean-field temperature by a median 1%. It changed those stiffnesses and magnon speeds that we would give as values by a median 3%, and one in ten by over 14%, and it reversed the order's stability against small turns in 9 of the metals.", "The remaining notes are on the crystal's structure and ground state.", "Another structure of this formula, one built by analogy with a form of HfRhGa, in space group P-62m, lies 16 meV per atom below the crystal.", "Only some starts reach its moments, and DFT often gives such a metal moments that the real one lacks, so this one's may not be real.", "In its magnetic order, a distortion shifts atoms by up to 0.02 Å, which is averaged out in the structure that is given."]}, "run_times": {"this_property": ["r²SCAN single point (12 atoms, 96 k-points, spin-polarised, light settings): 16 s on 4 vCPUs (Intel Xeon).", "r²SCAN single point with exchange couplings (12 atoms, 675 k-points, spin-polarised): 17 min on 16 vCPUs (Intel Xeon).", "UppASD, classical Heisenberg Monte Carlo temperature scan with the model's ground state and spin waves (4 spins and 2,628 couplings per cell, supercells of some thousands of spins): 4.3 min on 4 vCPUs (AMD EPYC).", "Together these used 4.7 vCPU-hours."]}}